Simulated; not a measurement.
{"formula": "Zr2Ti2Zn", "space_group": "C2/c", "property": "plasma frequency and Fermi velocity", "method": {"name": "r²SCAN", "program": "The DFT code and BoltzTraP2 26.3.1", "known_error": "In our tests on 28 metals, its plasma frequencies missed the measured ones by 13% in the median and were mostly too high, most of all in the magnets Fe and FeSn, at 1.7 and 2.6 times the measured."}, "notes": ["BoltzTraP2 interpolated the bands from 2976 irreducible k-points. The sums over the Fermi surface are at 300 K, without spin–orbit coupling. The plasma frequency is Drude's, unscreened. All electrons are taken to have one mean free path λ, which isn't calculated. Correlations that make electrons heavier are left out.", "These are the figures of the magnetic order that is given, and can change much with that order.", "The remaining notes are on the crystal's structure and ground state.", "r²SCAN can give a metal moments that are too large, or that the real one lacks, and can choose the wrong order."], "structure": {"cell": {"a": 10.082, "b": 5.391, "c": 7.455, "beta": 111.06}, "sites": [["Zr", "8f", 0.2186, 0.1066, 0.166], ["Ti", "8f", 0.0746, 0.3211, 0.4398], ["Zn", "4e", 0, 0.8265, 0.25]], "relaxed_in": "r²SCAN", "starting_structure": "a calculated one from the Alexandria database"}, "values": {"plasma_frequency_eV": 1.67, "rms_fermi_velocity_1e5_m_per_s": 1.48, "resistivity_times_mean_free_path_1e-16_ohm_m2": 28.1, "lowest_plasma_frequency_eV": 1.54, "highest_plasma_frequency_eV": 1.87, "resistivity_times_mean_free_path_along_best_axis_1e-16_ohm_m2": 22.3, "resistivity_times_mean_free_path_along_worst_axis_1e-16_ohm_m2": 33.1}, "ground_state": {"method": "r²SCAN", "program": "dft", "energy_above_hull_meV_per_atom": 54, "magnetic_order": "antiferromagnetic"}, "notes_on_the_results": {"notes": ["The plasma frequency is 1.87 eV at 5° from the normal to the bc plane, 1.59 along b and 1.54 at 5° from c, with a root mean square of 1.67. On their own k-mesh, these sums have 0.93 states per eV and atom at the Fermi level.", "The resistivity times λ is 22.3 × 10⁻¹⁶ Ω m² at 6° from the normal to the bc plane, 31.4 along b and 33.1 at 6° from c, with a harmonic mean of 28.1."]}, "run_times": {"this_property": ["r²SCAN single point with band energies, 16 runs (20 atoms, 240 k-points, spin-polarised): from 48 s (bands at 66 k-points) to 2.3 min (bands at 496 k-points) on 16 vCPUs (AMD EPYC), summing to 28 min.", "BoltzTraP2, band interpolation and Boltzmann transport, 5 runs (20 atoms): from 3 s (22 bands, 162 irreducible k-points) to 45 s (24 bands, 2,976 irreducible k-points) on 4 vCPUs (Intel Xeon), summing to 66 s.", "Together these used 7.4 vCPU-hours."]}}